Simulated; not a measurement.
{"formula": "Rb3SnBr7", "space_group": "Cm", "property": "Mössbauer parameters", "of": {"nucleus": "119Sn"}, "method": {"name": "r²SCAN+rVV10", "program": "dft", "known_error": "In our tests its isomer shifts missed 27 measured ones by 0.12 mm/s on average, and its splittings were typically a quarter off, and too large for tin(II)."}, "notes": ["The parameters are for atoms at rest. Velocities are for the γ ray of 23.87 keV. The splitting has the sign of eQVzz, for the excited level's tabulated quadrupole moment Q of −132 mb (Stone, IAEA, INDC(NDS)-0833, 2021).", "The isomer shift is against CaSnO₃ or SnO₂, from the density at the nucleus by a straight line that is fitted to the measured shifts of 27 sites. How well it ranks similar crystals hasn't been tested.", "Spin–orbit coupling is left out, which can move the gradients at and beside Sn. In our tests it moved some heavy elements' by next to nothing, and Bi's in Bi₂Se₃ by over half.", "The remaining notes are on the crystal's structure and ground state.", "The gap of a halide in r²SCAN+rVV10 is typically 25 to 35% too narrow, by our tests."], "caution": "The crystal's structure or ground state is in some doubt; see the notes after the results.", "values": {"sites": {"Sn": {"isomer_shift_mm_per_s": 1.08, "quadrupole_splitting_mm_per_s": -0.42, "Vzz_1e21_V_per_m2": 5.02, "asymmetry": 0, "Vzz_axis": "towards a neighbouring Br"}}}, "structure": {"cell": {"a": 9.538, "b": 10.117, "c": 8.929, "beta": 107.88}, "sites": [["Rb", "2a", 0, 0, 0], ["Rb", "4b", 0.0574, 0.2666, 0.5454], ["Sn", "2a", 0.4835, 0, 0.0587], ["Br", "2a", 0.3488, 0, 0.2863], ["Br", "2a", 0.6158, 0, 0.8407], ["Br", "2a", 0.8677, 0, 0.6063], ["Br", "4b", 0.1572, 0.3136, 0.2112], ["Br", "4b", 0.3025, 0.1809, 0.9015]], "relaxed_in": "r²SCAN+rVV10", "starting_structure": "a calculated one from the Alexandria database"}, "ground_state": {"method": "r²SCAN+rVV10", "program": "dft", "energy_above_hull_meV_per_atom": 87, "magnetic_order": "none"}, "notes_on_the_results": {"notes": ["By Löwdin's projections, Sn's valence shell holds 1.18 s and 1.88 p electrons, of which the p orbital along the axis of Vzz holds 0.62 electrons, and the two across it 0.63 each on average. These counts move charge from anions to cations, so they compare only between sites with like neighbours, and to about 0.03 electron. In our tests an imbalance of under 0.2 electron followed the gradient poorly. In a few test crystals an s electron was worth about +3.6 mm/s of shift, and a p electron −0.4.", "The remaining notes are on the crystal's structure and ground state.", "The crystal's relaxation moved far from the starting structure."]}, "run_times": {"this_property": ["r²SCAN+rVV10 single point with electric field gradients (11 atoms, 96 k-points): 9 s on 16 vCPUs (Intel Xeon).", "r²SCAN+rVV10 single point (11 atoms, 96 k-points): 19 s on 16 vCPUs (Intel Xeon).", "Together these used 7.5 vCPU-minutes."]}}